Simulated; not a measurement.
{"formula": "CsLi2CeBr6", "space_group": "R-3", "property": "orbital make-up of the electronic states", "method": {"name": "r²SCAN+U (U = 1 eV on Ce), with Löwdin's projections of the states", "program": "dft", "known_error": "We haven't tested it with a U on an f shell, and without a U another choice of orbitals often changes a share by 10 to 60% of itself, and typically moves a centre by 0.1 eV, or by 0.3 for an early metal's d and 0.7 for a metal's p."}, "notes": ["The DFT code projects the states on free atoms' orbitals, made orthogonal by Löwdin's method, and our own script averages over energy, so counts and shares are approximate.", "A shell's centre is the mean energy of the middle 80% of its filled states, over all its element's atoms, and its marks are the means around their 10% and 90% points. Its count includes its share of the bonds, so a formally empty shell has one too.", "Energies are from the valence-band top, and states are counted down to −12 eV, or −17 for Cs 5p, Ce 5d and Br 4p. A shell may have gaps between its marks, so its centre is a mean and needn't be a level. Weight in a distant band can pull a mark far out, and the centre too.", "The U lowers the filled states of the shell that it acts on and raises the empty ones, so these figures depend on its size.", "The shares of the highest filled and the lowest empty state are means over any states that are degenerate with them. Those within 0.3 eV can differ, since a flatter band nearby can outweigh that state.", "The rest of the states lies in shells that aren't named, such as most elements' outer s, or in no orbital, as between the atoms. Most metals' empty p shells aren't projected on, so their neighbours' counts and shares take in part of that weight.", "The empty d shell of Cs isn't projected on, so the other atoms' shares take in part of that weight.", "The d shell of Ce is wide enough to take in part of the neighbours' states, so its weight in the filled states can be too high.", "These states are calculated without spin–orbit coupling, which would split Br 4p, Ce 4f and Cs 5p.", "The remaining notes are on the crystal's structure and ground state.", "In our tests on UO₂, CeO₂ and CeF₃, the gap in r²SCAN+U was about 1 to 3 eV too narrow (against the measured gaps in Chen and Kaltsoyannis, J. Phys. Chem. C 126, 11426, 2022; Lukens et al., Chemical Science, 2023; and Itoh et al., Journal of Luminescence, 2009).", "r²SCAN+U can choose the wrong magnetic order, or give one to a crystal that really has none."], "caution": "The crystal's structure or ground state is in some doubt; see the notes after the results.", "values": {"filled_shells": {"Cs 5p": {"electrons_per_atom": 6.0, "centre_eV": -8.01, "lower_mark_eV": -8.0, "upper_mark_eV": -8.0}, "Ce 5d": {"electrons_per_atom": 1.6, "centre_eV": null, "lower_mark_eV": null, "upper_mark_eV": -2.1}, "Ce 4f": {"electrons_per_atom": 1.2, "centre_eV": -0.18, "lower_mark_eV": -1.9, "upper_mark_eV": 0.0}, "Br 4p": {"electrons_per_atom": 5.5, "centre_eV": -2.37, "lower_mark_eV": -3.3, "upper_mark_eV": -1.7}}, "shares_within_0.3_eV_of_the_valence_band_top_percent": {"Ce 4f": 100}, "shares_within_0.3_eV_of_the_conduction_band_bottom_percent": {"Ce 4f": 96, "Br 4p": 3, "the rest": 1}, "shares_of_the_highest_filled_state_percent": {"Ce 4f": 100}, "shares_of_the_lowest_empty_state_percent": {"Ce 4f": 96, "Br 4p": 3, "the rest": 1}, "other_spins_edge_below_the_valence_band_top_eV": 1.47, "other_spins_edge_above_the_conduction_band_bottom_eV": 0.84, "top_and_bottom_have_opposite_spins": false}, "structure": {"cell": {"a": 7.099, "c": 26.252}, "sites": [["Cs", "3a", 0, 0, 0], ["Li", "6c", 0, 0, 0.1697], ["Ce", "3b", 0, 0, 0.5], ["Br", "18f", 0.0014, 0.3474, 0.4403]], "relaxed_in": "r²SCAN+U (U = 1 eV on Ce)", "starting_structure": "a calculated one from the Alexandria database"}, "ground_state": {"method": "r²SCAN+U", "program": "dft", "energy_above_hull_meV_per_atom": 32, "magnetic_order": "ferromagnetic", "kind_of_order_is_decided_in_this_method": false}, "notes_on_the_results": {"notes": ["Part of Ce 5d lies far down, among the s bands, which pull its lower mark down to −14.3 eV, and can pull its centre too, which comes out at −4.03 eV, so neither is given as a value.", "The highest energy at which Cs 5p holds most of the states is −7.95 eV, and the next band begins 4.35 eV above that.", "The remaining notes are on the crystal's structure and ground state.", "The magnetic order is undecided, since the lowest states are too close to rank with confidence. The spins lie 7.1 Å or more apart and hardly couple, so they would be paramagnetic at all but the lowest temperatures.", "The electrons with a U may settle in several states, and this is the lowest that a search found in this cell."]}, "run_times": {"this_property": ["r²SCAN+U single point with density of states (10 atoms, 5×5×5 k-mesh, 10×10×10 k-mesh for the density of states, spin-polarised): 78 s on 16 vCPUs (Intel Xeon)."]}}